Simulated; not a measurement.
{"formula": "C15H13HgNOS2", "space_group": "Cc", "property": "relaxed structure and formation energy", "method": {"name": "r²SCAN+rVV10", "program": "dft", "known_error": "On molecular and organic crystals with hydrogen in our tests, none with a Hubbard U, it put 14 formation energies 0.1 eV per atom below their measured enthalpies, and made volumes 5% too small, on average. Its competing phases and elements may have used any of our builds. Put on one zero, their energies agreed within 0.13 meV per atom in nine of ten, but about one magnetic run in fifty ended in another state."}, "notes": ["The values with spin–orbit coupling rest on a further run, with no atom moved. All the others leave it out.", "The hull is built from a list of measured and predicted phases of these elements, in the same method. Most of those were relaxed by a learned potential and then loosely by DFT, which in a few left the potential's cell as it was.", "The formation energy leaves out zero-point energy, which matters with so much hydrogen.", "The cohesive energy is relative to free atoms, and not to free molecules.", "An organic compound can lie far above the hull and still keep, since its bonds change only over high barriers.", "The groups are judged by their atoms' distances, and leave out bonds to metals.", "A label such as H1 counts that element's sites, in the structure's order.", "Our list of phases has no other structure of this formula, so none was compared."], "caution": "Some of these results are doubtful; see the notes after them.", "values": {"formation_energy_eV_per_atom": -0.009, "energy_above_hull_meV_per_atom": 236, "cohesive_energy_eV_per_atom": 4.87, "band_gap_eV": 2.0, "gap_is_direct": false, "least_direct_gap_eV": 2.05, "density_g_per_cm3": 2.26, "volume_Å3_per_atom": 10.87, "magnetic_order": "none", "formation_energy_with_spin_orbit_eV_per_atom": -0.01, "band_gap_with_spin_orbit_eV": 2.0, "least_direct_gap_with_spin_orbit_eV": 2.05, "covalent_groups_of_non_metals_per_formula_unit": {"C9H8NOS2": 1, "C6H5": 1}, "dimensions_of_bonding": 0, "is_polar": true, "nearest_neighbours_Å": {"H–C": 1.08, "C–O": 1.24, "N–C": 1.33, "C–C": 1.37, "C–S": 1.73, "Hg–C": 2.08}, "neighbours": {"N": "2 C at 1.33 and 1.34 Å (119° apart) and 1 Hg at 2.69 Å", "H1, H2, H3, H4, H5, H6, H7, H8, H9, H10, H11, H12 and H13": "1 C at 1.08 to 1.09 Å", "Hg": "1 C at 2.08 Å, 1 S at 2.41 Å and 1 N at 2.69 Å [HgCSN, flat, with angles of 88, 102 and 169°; 1 more S at 3.16 Å]", "C1 and C11": "1 H at 1.09 Å, 1 N at 1.33 to 1.34 Å and 1 C at 1.39 to 1.40 Å (N–C–C 123°)", "C2, C4, C7, C8, C10, C12, C13 and C15": "1 H at 1.08 to 1.09 Å and 2 C at 1.37 to 1.43 Å (C–C–C 118 to 126°)", "C3": "3 H at 1.09 Å and 1 S at 1.80 Å", "C5": "2 C at 1.40 Å (119° apart) and 1 Hg at 2.08 Å", "C6": "1 O at 1.24 Å and 2 C at 1.43 and 1.50 Å", "C9": "3 C (1 at 1.39, 1 at 1.40 and 1 at 1.50 Å)", "C14": "1 C at 1.37 Å and 2 S at 1.73 and 1.74 Å", "O": "1 C at 1.24 Å", "S1": "1 C at 1.73 Å and 1 Hg at 2.41 Å (C–S–Hg 103°)", "S2": "2 C at 1.74 and 1.80 Å (105° apart)"}, "lowest_mixture_of_other_formulas": [{"formula": "C", "share_of_atoms": 0.402}, {"formula": "CH4", "space_group": "I-43m", "share_of_atoms": 0.265, "formation_energy_eV_per_atom": -0.258, "structure_is_from": "the Materials Project"}, {"formula": "(NH4)2S", "space_group": "Fm-3m", "share_of_atoms": 0.125, "formation_energy_eV_per_atom": -0.377, "structure_is_from": "OQMD"}, {"formula": "H2O", "space_group": "R-3", "share_of_atoms": 0.091, "formation_energy_eV_per_atom": -1.067, "structure_is_from": "the Materials Project"}, {"formula": "HgS", "space_group": "P3_221", "share_of_atoms": 0.061, "formation_energy_eV_per_atom": -0.242, "structure_is_from": "the Materials Project"}, {"formula": "(NH4)2S5", "space_group": "P2_1/c", "share_of_atoms": 0.057, "formation_energy_eV_per_atom": -0.3, "structure_is_from": "the Materials Project"}], "energy_above_that_mixture_meV_per_atom": 236}, "structure": {"cell": {"a": 8.191, "b": 21.312, "c": 8.42, "beta": 102.54}, "sites": [["N", "4a", 0.0004, 0.0234, 0.0042], ["H", "4a", 0.0029, 0.2874, 0.1946], ["H", "4a", 0.0337, 0.2915, 0.6267], ["H", "4a", 0.0592, 0.36, 0.7534], ["H", "4a", 0.1105, 0.0926, 0.1635], ["H", "4a", 0.1664, 0.445, 0.6874], ["H", "4a", 0.1928, 0.3463, 0.6137], ["H", "4a", 0.2473, 0.3466, 0.2437], ["H", "4a", 0.2902, 0.2423, 0.2417], ["H", "4a", 0.2943, 0.2599, 0.8301], ["H", "4a", 0.3669, 0.1524, 0.4275], ["H", "4a", 0.3817, 0.4605, 0.8343], ["H", "4a", 0.3664, 0.3514, 0.01], ["H", "4a", 0.4592, 0.3198, 0.4998], ["Hg", "4a", 0.2035, 0.07, 0.6418], ["C", "4a", 0.0218, 0.0834, 0.0501], ["C", "4a", 0.0372, 0.2475, 0.2749], ["C", "4a", 0.0669, 0.3412, 0.6347], ["C", "4a", 0.106, 0.4782, 0.597], ["C", "4a", 0.1237, 0.1447, 0.4847], ["C", "4a", 0.161, 0.4581, 0.1202], ["C", "4a", 0.1979, 0.2225, 0.3025], ["C", "4a", 0.2414, 0.1717, 0.4074], ["C", "4a", 0.2947, 0.4447, 0.269], ["C", "4a", 0.3213, 0.3823, 0.3175], ["C", "4a", 0.3909, 0.4901, 0.3666], ["C", "4a", 0.4196, 0.2793, 0.8511], ["C", "4a", 0.4365, 0.3678, 0.4587], ["C", "4a", 0.4744, 0.0435, 0.9805], ["C", "4a", 0.4617, 0.3307, 0.9547], ["O", "4a", 0.1026, 0.4134, 0.031], ["S", "4a", 0.3455, 0.0042, 0.3402], ["S", "4a", 0.4163, 0.1221, 0.9742]], "relaxed_in": "r²SCAN+rVV10", "before_relaxation": {"source": "a measured one from the Crystallography Open Database", "space_group": "Cc", "cell": {"a": 8.481, "b": 21.82, "c": 8.585, "beta": 104.74}, "sites": [["N", "4a", 0, 0.0222, 0], ["H", "4a", 0.0064, 0.2784, 0.2172], ["H", "4a", 0.0328, 0.2988, 0.6408], ["H", "4a", 0.0702, 0.3609, 0.7344], ["H", "4a", 0.0958, 0.0882, 0.1443], ["H", "4a", 0.1646, 0.4468, 0.6679], ["H", "4a", 0.1727, 0.3413, 0.6143], ["H", "4a", 0.2503, 0.3551, 0.2585], ["H", "4a", 0.264, 0.2391, 0.2531], ["H", "4a", 0.3259, 0.2655, 0.8378], ["H", "4a", 0.3437, 0.1564, 0.4265], ["H", "4a", 0.3776, 0.4698, 0.8289], ["H", "4a", 0.404, 0.3475, 0.0089], ["H", "4a", 0.4657, 0.3308, 0.4893], ["Hg", "4a", 0.2148, 0.0698, 0.6379], ["C", "4a", 0.022, 0.0798, 0.0464], ["C", "4a", 0.038, 0.2445, 0.2834], ["C", "4a", 0.066, 0.3405, 0.6344], ["C", "4a", 0.1055, 0.4758, 0.5971], ["C", "4a", 0.134, 0.1431, 0.4852], ["C", "4a", 0.1577, 0.458, 0.1174], ["C", "4a", 0.191, 0.2217, 0.3054], ["C", "4a", 0.238, 0.1712, 0.4094], ["C", "4a", 0.294, 0.4449, 0.2717], ["C", "4a", 0.315, 0.3857, 0.3174], ["C", "4a", 0.3907, 0.4897, 0.3644], ["C", "4a", 0.431, 0.2811, 0.8554], ["C", "4a", 0.44, 0.3712, 0.4584], ["C", "4a", 0.478, 0.0427, 0.9816], ["C", "4a", 0.478, 0.3308, 0.9574], ["O", "4a", 0.101, 0.4147, 0.0344], ["S", "4a", 0.3492, 0.0027, 0.3349], ["S", "4a", 0.4205, 0.1204, 0.9702]]}}, "measured": ["Measured at an unlisted temperature: a = 8.481 Å, b = 21.820 Å, c = 8.585 Å and β = 104.74° (Rajput et al., Dalton transactions, 2015; COD 7034009). The relaxed volume is 6.6% smaller. In the measured cell, the relaxed fractional coordinates put every atom but H within 0.12 Å of its measured place, and every H within 0.32 Å. A measured place of H is often rough, above all where it was found with X-rays, which hardly see H and put it too near the atom that it is bonded to. One C atom's nearest C in the measured crystal lies at 1.33 Å, and in the relaxed one those two lie 1.37 Å apart. One C atom's nearest O in the measured crystal lies at 1.21 Å, and in the relaxed one those two lie 1.24 Å apart. Either the calculation or the measurement may be at fault, since published coordinates are often much less sure than the cell."], "notes_on_the_results": {"notes": ["DFT reaches this structure both by itself and after a learned potential has taken the relaxation's first steps. No distortion of lower symmetry was looked for, except any that an order of spins or orbitals brings, so the crystal may be unstable against one.", "Its volume ends 7% smaller than in the measured structure from which it began. The calculation leaves out thermal and zero-point expansion.", "The strongest bonds, judged by their lengths, form separate HgC₁₅ONH₁₃S₂ groups, and the shortest contact between those is H–H at 2.25 Å. Between atoms other than H it is N–Hg at 2.69 Å.", "The formation energy is relative to N₂ molecules, H₂ molecules, solid Hg, graphite, O₂ molecules and orthorhombic S₈.", "No moments survive from a start with parallel spins.", "The band gap is indirect, from the zone-boundary point k = (0.5, 0.5, 0) to Γ. The least direct gap lies at a point near k = (0.36, 0, −0.08). Here k is in the reciprocal axes of the conventional cell.", "In our tests on crystals of molecules, so narrow a gap in r²SCAN+rVV10 was typically 25 to 40% narrower than HSE06's, which may itself be too narrow."]}, "run_times": {"relaxation_and_ground_state": ["The learned potential PET-MAD, first guess at the structure, which DFT may not use (66 atoms): 27 s on 4 vCPUs (Intel Xeon).", "r²SCAN+rVV10 single point, 3 runs (66 atoms): from 5 s (12 k-points) to 43 s (12 k-points, spin-polarised) on 16 vCPUs, summing to 62 s.", "r²SCAN+rVV10 relaxation, 4 runs (66 atoms): from 36 s (12 k-points, 10 steps) to 70 s (12 k-points, 14 steps) on 16 vCPUs (Intel Xeon), summing to 3.6 min.", "r²SCAN+rVV10 single point with band energies, 3 runs (66 atoms, 20 k-points): from 19 s (bands at 30 k-points) to 79 s (bands at 61 k-points) on 16 vCPUs, summing to 2.2 min.", "r²SCAN+rVV10+SOC single point with band energies (66 atoms, 12 k-points, bands at 11 k-points): 49 s on 16 vCPUs (Intel Xeon).", "Together these used 2.1 vCPU-hours."]}}